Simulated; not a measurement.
{"formula": "Gd2OSeF2", "space_group": "P6_3/m", "property": "phonon spectrum", "method": {"name": "harmonic phonons by finite displacements in r²SCAN", "program": "The DFT code for the forces and phonopy 4.13 for the interpolation, with our own scripts for the force constants and sums", "known_error": "In our tests of r²SCAN on magnetic insulators, mostly with a U, the highest optical frequency at Γ, without any longitudinal shift, was typically 1% from the measured one and at worst 35% (17 crystals), and the entropy, which lacks the spins' part, up to 22% too low (4)."}, "notes": ["The force constants are from frozen waves at 8 distinct wavevectors, on a superlattice that is at least 7 Å across.", "Its magnetic state has less symmetry than its space group, as has any distortion that comes with it, which can split modes, and where it makes two kinds of one named point, the softer is listed.", "The LO–TO splitting is from Born charges and ε∞ found by perturbation theory with PBEsol, on the crystal as relaxed in PBEsol, so the longitudinal modes and the highest frequency are less sure than the rest.", "On a superlattice under 10 Å across the displacements may be off by 5% or more, since it has few of the long waves on which they rest.", "The sums over the modes are given whether or not the crystal survives to each temperature, and leave out anharmonicity, thermal expansion and the spins' part.", "An instability between the calculated wavevectors could be missed, as could a weak one to a uniform strain.", "The Debye temperature is that of a Debye spectrum with the same mean frequency, and can lie far from the usual one, which rests on the sound waves.", "The dispersion's lines are in the reciprocal axes of the conventional cell, and run from Γ up to the wave that doubles the primitive cell. A point with * is interpolated, which is least sure for the lowest branches, and can make a real mode imaginary. At ζ = 0 the longitudinal modes have their shift for that direction. On a superlattice under 10 Å across, a low mode with * can be off by half or more, as one was in our test of HfVGe. The moments make some equivalent directions unlike. Each line is only one of those, and its indices don't say which. Only the lowest and the highest modes are listed, and … stands for the rest.", "The remaining notes are on the crystal's structure and ground state.", "The gap in r²SCAN is typically 20 to 30% too narrow, by our tests.", "r²SCAN can choose the wrong magnetic order, or give one to a crystal that really has none."], "caution": "The crystal's structure or ground state is in some doubt; see the notes after the results.", "structure": {"cell": {"a": 13.519, "c": 3.786}, "sites": [["Gd", "6h", 0.0555, 0.2898, 0.25], ["Gd", "6h", 0.118, 0.6028, 0.25], ["O", "6h", 0.4275, 0.0147, 0.25], ["Se", "6h", 0.487, 0.2814, 0.25], ["F", "6h", 0.0667, 0.7514, 0.25], ["F", "6h", 0.2089, 0.1071, 0.25]], "relaxed_in": "r²SCAN", "starting_structure": "a calculated one from the Materials Project"}, "values": {"has_imaginary_modes": false, "highest_frequency_cm-1": 529, "optical_frequencies_at_gamma_cm-1": [56, 60, 60, 70, 70, 70, 70, 73, 73, 73, 86, 88, 96, 101, 101, 102, 105, 106, 106, 106, 106, 115, 116, 116, 119, 119, 122, 123, 123, 128, 128, 129, 132, 133, 133, 144, 144, 154, 154, 155, 155, 160, 160, 162, 165, 174, 174, 177, 178, 188, 188, 200, 217, 217, 224, 227, 227, 231, 231, 235, 235, 235, 237, 237, 256, 256, 263, 263, 295, 298, 307, 307, 316, 322, 325, 325, 328, 328, 334, 334, 337, 339, 354, 354, 368, 368, 379, 388, 388, 390, 396, 405, 405, 424, 424, 425, 431, 431, 431, 470, 470, 478, 478, 483, 529], "frequencies_at_zone_boundary_cm-1": {"M": [30, 35, 37, 38, 51, 53, 55, 65, 73, 74, 77, 84, 87, 90, 90, 91, 94, 94, 98, 101, 102, 102, 104, 106, 106, 111, 120, 121, 121, 123, 125, 127, 130, 131, 131, 131, 135, 136, 144, 146, 154, 157, 157, 160, 160, 165, 166, 168, 169, 171, 177, 184, 186, 187, 203, 213, 218, 224, 227, 227, 232, 233, 234, 234, 237, 239, 255, 256, 258, 263, 285, 298, 298, 305, 317, 323, 324, 324, 325, 327, 327, 334, 336, 336, 339, 352, 356, 370, 372, 375, 388, 389, 389, 397, 399, 406, 424, 424, 425, 431, 446, 456, 465, 478, 479, 479, 521, 527], "L": [91, 91, 94, 94, 96, 96, 99, 99, 101, 101, 103, 103, 108, 108, 109, 109, 111, 111, 113, 113, 114, 114, 118, 118, 119, 119, 125, 125, 141, 141, 151, 151, 152, 152, 152, 152, 155, 155, 156, 156, 160, 160, 168, 168, 171, 171, 172, 172, 184, 184, 185, 185, 193, 193, 199, 199, 206, 206, 209, 209, 223, 223, 225, 225, 228, 228, 241, 241, 242, 242, 247, 247, 301, 301, 303, 303, 306, 306, 317, 317, 320, 320, 328, 328, 347, 347, 356, 356, 360, 360, 384, 384, 385, 385, 389, 389, 417, 417, 426, 426, 431, 431, 489, 489, 493, 493, 494, 494], "A": [92, 92, 92, 92, 98, 98, 100, 100, 100, 100, 101, 101, 109, 109, 109, 109, 113, 113, 113, 113, 113, 113, 120, 120, 120, 120, 122, 122, 141, 141, 151, 151, 151, 151, 152, 152, 156, 156, 156, 156, 159, 159, 171, 171, 171, 171, 171, 171, 184, 184, 184, 184, 194, 194, 200, 200, 206, 206, 206, 206, 225, 225, 227, 227, 227, 227, 241, 241, 241, 241, 247, 247, 303, 303, 303, 303, 304, 304, 316, 316, 316, 316, 332, 332, 353, 353, 356, 356, 356, 356, 384, 384, 384, 384, 389, 389, 421, 421, 427, 427, 427, 427, 488, 488, 494, 494, 494, 494]}, "dispersion_cm-1": {"(ζ, 0, 0)": {"ζ = 0": [0, 0, 0, 56, 60, 60, 70, 70, 70, 70, 73, 73, 73, 86, 88, 96, 101, 101, 102, 105, 106, 106, 106, 106, "…", 471, 478, 478, 483, 511, 529], "ζ = 1/4*": [17, 19, 31, 47, 52, 56, 59, 71, 72, 72, 76, 80, 84, 86, 88, "…", 478, 478, 481, 515, 529], "ζ = 1/2": [30, 35, 37, 38, 51, 53, 55, 65, 73, 74, 77, 84, 87, 90, 90, "…", 478, 479, 479, 521, 527]}, "(ζ, ζ, 0)": {"ζ = 0": [0, 0, 0, 56, 60, 60, 70, 70, 70, 70, 73, 73, 73, 86, 88, 96, 101, 101, 102, 105, 106, 106, 106, 106, "…", 471, 478, 478, 483, 511, 529], "ζ = 1/3*": [36, 36, 40, 40, 44, 45, 63, 72, 72, 78, 79, 79, 84, 84, 84, 88, 96, 96, 102, 102, 102, 103, 103, "…", 455, 466, 478, 478, 479, 524, 524], "ζ = 1/2": [30, 35, 37, 38, 51, 53, 55, 65, 73, 74, 77, 84, 87, 90, 90, "…", 478, 479, 479, 521, 527]}, "(0, 0, ζ)": {"ζ = 0": [0, 0, 0, 56, 60, 60, 70, 70, 70, 70, 73, 73, 73, 86, 88, 96, 101, 101, 102, 105, 106, 106, 106, 106, 115, "…", 470, 471, 478, 478, 483, 529], "ζ = 1/4*": [55, 55, 72, 72, 72, 76, 76, 83, 86, 92, 95, 95, 96, 96, 103, 104, 104, 109, 115, 118, 118, 121, 121, 130, 130, "…", 442, 471, 477, 477, 486, 486, 487], "ζ = 1/2": [92, 92, 92, 92, 98, 98, 100, 100, 100, 100, 101, 101, 109, 109, 109, 109, 113, 113, 113, 113, 113, 113, 120, 120, 120, 120, 122, 122, 141, 141, 151, 151, 151, 151, 152, 152, 156, 156, 156, 156, 159, 159, 171, 171, 171, 171, "…", 421, 421, 427, 427, 427, 427, 488, 488, 494, 494, 494, 494]}}, "density_of_states": {"bin_width_cm-1": 40, "percent_of_modes": [1, 5, 16, 18, 10, 12, 4, 7, 8, 6, 6, 3, 4, 0]}, "mean_frequency_cm-1": 230, "mean_frequency_by_element_cm-1": {"Gd": 131, "O": 409, "Se": 142, "F": 283}, "debye_temperature_of_the_mean_frequency_K": 441, "widest_gap_cm-1": 0, "zero_point_energy_meV_per_atom": 42.7, "vibrational_free_energy_meV_per_atom": {"50 K": 42, "100 K": 40, "200 K": 25, "298 K": 1, "600 K": -114, "1000 K": -325}, "vibrational_entropy_J_per_K_mol_atoms": {"50 K": 2.3, "100 K": 8.3, "200 K": 19.5, "298 K": 27.8, "600 K": 44.2, "1000 K": 56.6}, "isochoric_heat_capacity_J_per_K_mol_atoms": {"50 K": 5.2, "100 K": 12.4, "200 K": 19.5, "298 K": 22.1, "600 K": 24.2, "1000 K": 24.7}, "isochoric_specific_heat_at_298_K_J_per_g_K": 0.296, "mean_on_site_force_constant_N_per_m": {"Gd": 189, "O": 164, "Se": 103, "F": 96}, "rms_displacement_along_one_axis_at_298_K_Å": {"Gd": 0.07, "O": 0.077, "Se": 0.08, "F": 0.091}, "rms_displacement_along_one_axis_at_0_K_Å": {"Gd": 0.031, "O": 0.054, "Se": 0.04, "F": 0.059}, "rms_displacement_by_axis_at_298_K_Å": {"Gd": {"c": 0.066, "perpendicular to c": 0.072}, "O": {"c": 0.075, "perpendicular to c": 0.078}, "Se": {"c": 0.08, "perpendicular to c": 0.081}, "F": {"c": 0.087, "perpendicular to c": 0.092}}}, "ground_state": {"method": "r²SCAN", "program": "dft", "energy_above_hull_meV_per_atom": 0, "magnetic_order": "antiferromagnetic", "kind_of_order_is_decided_in_this_method": false}, "notes_on_the_results": {"notes": ["The optical frequencies at Γ are without the shift of the longitudinal modes, which takes none above the highest.", "The zone's boundary is listed only where a wave doubles the cell. The softest mode there has 73% of its kinetic energy on Gd and 17% on Se, and moves the atoms mostly perpendicular to c.", "The spectrum has no gap wider than 6 cm⁻¹.", "The forces are those of its calculated antiferromagnetic order at 0 K.", "The remaining notes are on the crystal's structure and ground state.", "The magnetic order is undecided, since the lowest states are too close to rank with confidence."]}, "run_times": {"this_property": ["r²SCAN single point, 289 runs (spin-polarised): from 46 s (36 atoms, 32 k-points) to 6.3 min (72 atoms, 16 k-points) on 16 vCPUs, summing to 13 h.", "PBEsol single point, 2 runs (36 atoms, spin-polarised): 37 s (24 k-points) and 63 s (84 k-points) on 16 vCPUs (AMD EPYC).", "PBEsol relaxation (36 atoms, 24 k-points, spin-polarised, 6 steps): 38 s on 16 vCPUs (AMD EPYC).", "PBEsol single point with band energies, 2 runs (36 atoms, 84 k-points, spin-polarised): 1.9 min (bands at 35 k-points) and 3.1 min (bands at 87 k-points) on 16 vCPUs (AMD EPYC).", "PBEsol DFPT permittivity and Born charges with their ground state (36 atoms, 32 k-points, further k-points of its own for the field's response, spin-polarised): 14 min on 16 vCPUs (AMD EPYC).", "phonopy, phonon spectrum and thermal properties from given force constants (36 atoms): 13 s on 4 vCPUs (AMD EPYC).", "phonopy, phonon density of states from given force constants (36 atoms): 5 s on 4 vCPUs (AMD EPYC).", "phonopy, phonon dispersion from given force constants (36 atoms): 2 s on 4 vCPUs (AMD EPYC).", "Together these used 212 vCPU-hours."]}}